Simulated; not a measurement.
{"formula": "BiAsS3", "space_group": "Pnma", "property": "orbital make-up of the electronic states", "method": {"name": "r²SCAN+rVV10, with Löwdin's projections of the states", "program": "our DFT code", "known_error": "In our tests on 61 crystals, our DFT code and VASP agreed within 0.05 eV on a centre and 1 point on a share nine times in ten, but another choice of orbitals often changes a share by 10 to 60% of itself, and typically moves a centre by 0.1 eV, or by 0.3 for an early metal's d and 0.7 for a metal's p."}, "notes": ["Our DFT code projects the states on free atoms' orbitals, made orthogonal by Löwdin's method, and our own script averages over energy, so counts and shares are approximate.", "A shell's centre is the mean energy of the middle 80% of its filled states, over all its element's atoms, and its marks are the means around their 10% and 90% points. Its count includes its share of the bonds, so a formally empty shell has one too.", "Energies are from the valence-band top, and states are counted down to −17 eV. A shell may have gaps between its marks, so its centre is a mean and needn't be a level. Weight in a distant band can pull a mark far out, and the centre too.", "The shares of the highest filled and the lowest empty state are means over any states that are degenerate with them. Those within 0.3 eV can differ, since a flatter band nearby can outweigh that state.", "The rest of the states lies in shells that aren't named, such as most elements' outer s, or in no orbital, as between the atoms.", "These states are calculated without spin–orbit coupling, which would split Bi 6p.", "The remaining notes are on the crystal's structure and ground state.", "With spin–orbit coupling a gap in r²SCAN+rVV10 is usually too narrow, so it needn't be nearer the real one than the gap without."], "caution": "The crystal's structure or ground state is in some doubt; see the notes after the results.", "values": {"filled_shells": {"Bi 6s": {"electrons_per_atom": 1.9, "centre_eV": -10.25, "lower_mark_eV": -13.9, "upper_mark_eV": -3.5}, "Bi 6p": {"electrons_per_atom": 2.2, "centre_eV": null, "lower_mark_eV": null, "upper_mark_eV": -1.9}, "As 4s": {"electrons_per_atom": 1.9, "centre_eV": -10.01, "lower_mark_eV": -14.8, "upper_mark_eV": -1.2}, "As 4p": {"electrons_per_atom": 2.6, "centre_eV": null, "lower_mark_eV": null, "upper_mark_eV": -1.9}, "S 3p": {"electrons_per_atom": 4.5, "centre_eV": -2.67, "lower_mark_eV": -6.1, "upper_mark_eV": -0.7}}, "shares_within_0.3_eV_of_the_valence_band_top_percent": {"S 3p": 75, "As 4s": 13, "As 4p": 5, "Bi 6s": 2, "Bi 6p": 2, "the rest": 3}, "shares_within_0.3_eV_of_the_conduction_band_bottom_percent": {"As 4p": 53, "S 3p": 15, "Bi 6p": 12, "As 4s": 1, "the rest": 19}, "shares_of_the_highest_filled_state_percent": {"S 3p": 75, "As 4s": 14, "As 4p": 6, "Bi 6s": 2, "Bi 6p": 1, "the rest": 2}, "shares_of_the_lowest_empty_state_percent": {"As 4p": 55, "Bi 6p": 14, "S 3p": 8, "As 4s": 1, "the rest": 22}}, "structure": {"cell": {"a": 9.406, "b": 3.783, "c": 13.197}, "sites": [["Bi", "4c", 0.0041, 0.25, 0.1391], ["As", "4c", 0.1549, 0.25, 0.5696], ["S", "4c", 0.1611, 0.25, 0.973], ["S", "4c", 0.3028, 0.25, 0.7099], ["S", "4c", 0.4859, 0.25, 0.1263]], "relaxed_in": "r²SCAN+rVV10", "starting_structure": "a calculated one from the Alexandria database"}, "ground_state": {"method": "r²SCAN+rVV10", "program": "our DFT code", "energy_above_hull_meV_per_atom": 49, "magnetic_order": "none"}, "notes_on_the_results": {"notes": ["Part of Bi 6p lies far down, among the s bands, which pull its lower mark down to −12.5 eV, and can pull its centre too, which comes out at −4.45 eV, so neither is given as a value.", "Part of As 4p lies far down, among the s bands, which pull its lower mark down to −12.5 eV, and can pull its centre too, which comes out at −4.87 eV, so neither is given as a value.", "The remaining notes are on the crystal's structure and ground state.", "Spin–orbit coupling narrows the gap in r²SCAN+rVV10 little, if at all. In our tests on such compounds of Pb, Bi or Po, that gap was typically 20 to 30% narrower than HSE06's, which may itself be too wide."]}, "run_times": {"this_property": ["Our DFT code, r²SCAN+rVV10 single point with density of states (20 atoms, 63 k-points, 450-point k-mesh for the density of states): 41 s on 16 vCPUs (AMD EPYC)."]}}